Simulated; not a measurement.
{"formula": "SrAl2Se4", "space_group": "Cccm", "property": "electric field gradients and quadrupole couplings", "method": {"name": "r²SCAN+rVV10", "program": "dft", "known_error": "In our tests on 74 crystals, 83 quadrupole couplings of various elements lay typically 10% from the measured ones, and within 25% four times in five, though small ones can be far off."}, "notes": ["The gradients are for atoms at rest. Vzz is the tensor's principal value of largest size. A coupling is the size of eQVzz/h, for the isotope's tabulated quadrupole moment Q (Stone, IAEA, INDC(NDS)-0833, 2021). A site's number counts its element's sites in the structure's order.", "The remaining notes are on the crystal's structure and ground state.", "The gap in r²SCAN+rVV10 is typically 20 to 30% too narrow, by our tests."], "values": {"sites": {"Sr": {"Vzz_1e21_V_per_m2": 2.88, "asymmetry": 0.41, "isotope": "87Sr", "quadrupole_coupling_size_MHz": 21.2, "highest_NQR_line_MHz": 3.49}, "Al": {"Vzz_1e21_V_per_m2": -0.85, "asymmetry": 0.3, "Vzz_axis": "at 31° to its shortest bond (to Se)", "isotope": "27Al", "quadrupole_coupling_size_MHz": 3.02, "highest_NQR_line_MHz": 0.889}, "Se1": {"Vzz_1e21_V_per_m2": -12.3, "asymmetry": 0.45}, "Se2": {"Vzz_1e21_V_per_m2": -12.2, "asymmetry": 0.52}}}, "structure": {"cell": {"a": 6.202, "b": 10.926, "c": 10.961}, "sites": [["Sr", "4a", 0, 0, 0.25], ["Al", "8l", 0.001, 0.2591, 0], ["Se", "8k", 0.25, 0.25, 0.1671], ["Se", "8l", 0.2365, 0.9167, 0]], "relaxed_in": "r²SCAN+rVV10", "starting_structure": "a calculated one from the Materials Project"}, "ground_state": {"method": "r²SCAN+rVV10", "program": "dft", "energy_above_hull_meV_per_atom": 0, "magnetic_order": "none"}, "notes_on_the_results": {"notes": ["By Löwdin's projections, Al's p orbital along the axis of Vzz holds 0.55 electrons, and the two across it 0.56 each on average. These counts move charge from anions to cations, so they compare only between sites with like neighbours, and to about 0.03 electron. So small an imbalance says little about the gradient."]}, "run_times": {"this_property": ["r²SCAN+rVV10 single point with electric field gradients (14 atoms, 108 k-points): 26 s on 4 vCPUs (Intel Xeon).", "r²SCAN+rVV10 single point (14 atoms, 108 k-points): 16 s on 4 vCPUs (AMD EPYC).", "Together these used 2.8 vCPU-minutes."]}}